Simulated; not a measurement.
{"formula": "CuSeF6", "space_group": "P-1", "property": "effective masses", "method": {"name": "r²SCAN without spin–orbit coupling or phonons, as the bare bands' conductivity masses, averaged over each edge's carriers at 300 K", "program": "The DFT code and BoltzTraP2 26.3.1", "known_error": "We have no test on magnets, whose masses depend strongly on the functional."}, "notes": ["A carrier's mass is the harmonic mean over directions.", "The distance to the next band is the least at one k-point, among the states within 0.1 eV of the edge.", "The moments are held in their order, which a real crystal may have lost at 300 K. Another order, even of nearly the same energy, can halve or double a heavy mass.", "Values are capped at 50 mₑ. A heavier mass is only rough, and the interpolation's noise can make it far too light.", "The remaining notes are on the crystal's structure and ground state.", "r²SCAN can choose the wrong magnetic order, or give one to a crystal that really has none."], "caution": "Some of these results are doubtful; see the notes after them.", "structure": {"cell": {"a": 4.995, "b": 5.083, "c": 5.375, "alpha": 62.97, "beta": 89.66, "gamma": 61.83}, "sites": [["Cu", "1a", 0, 0, 0], ["Se", "1f", 0.5, 0, 0.5], ["F", "2i", 0.1253, 0.1264, 0.247], ["F", "2i", 0.2441, 0.1363, 0.7476], ["F", "2i", 0.408, 0.4597, 0.2684]], "relaxed_in": "r²SCAN", "starting_structure": "a calculated one from the Alexandria database"}, "values": {"electron_mass_mₑ": 1.5, "electron_masses_by_direction_mₑ": {"at 15° from c": 0.96, "at 15° from a": 1.1, "normal to the ac plane": "over 50"}, "electron_density_of_states_mass_mₑ": 4.2, "effective_density_of_conduction_states_at_300_K_per_cm3": 2.2e+20, "distance_to_the_next_conduction_band_of_its_spin_eV": 2.7, "hole_mass_mₑ": 1.4, "hole_masses_by_direction_mₑ": {"at 9° from the normal to the ac plane": 0.68, "at 12° from [101]": 2.1, "at 5° from [10−1]": 3.7}, "hole_density_of_states_mass_mₑ": 1.8, "effective_density_of_valence_states_at_300_K_per_cm3": 5.8e+19, "distance_to_the_next_valence_band_of_its_spin_eV": 0.46}, "ground_state": {"method": "r²SCAN", "program": "dft", "energy_above_hull_meV_per_atom": 142, "magnetic_order": "antiferromagnetic"}, "notes_on_the_results": {"notes": ["Electrons: 0.96 mₑ at 15° from c, 1.08 at 15° from a and 370 normal to the ac plane, with a harmonic mean of 1.52. Their density-of-states mass, with all bands and valleys, is 4.24 mₑ. At the edge's own wavevector, the next band of its spin lies 2.92 eV higher. Among the states within 0.1 eV of the edge, that vertical distance falls to about 2.70 eV.", "The gap of these bands, 0.37 eV, is well under HSE06's, 2.87, but HSE06 can overstate the gaps of such compounds, so either may be the nearer.", "The magnetic cell is twice as large as the crystal's primitive cell. That folds the bands, so the next band can be the same one, brought from another wavevector.", "The remaining notes are on the crystal's structure and ground state.", "The crystal's relaxation began in space group R-3 with 8 atoms in the primitive cell, and didn't keep that symmetry.", "Without a U, the gap in r²SCAN of a compound with moments on an open d shell can be several times too narrow."]}, "run_times": {"this_property": ["r²SCAN single point with band energies, 5 runs (16 atoms, 196 k-points, spin-polarised): from 22 s (bands at 141 k-points) to 44 s (bands at 320 k-points) on 16 vCPUs (AMD EPYC), summing to 2.5 min.", "BoltzTraP2, band interpolation and Boltzmann transport (16 atoms, 6 bands, 666 irreducible k-points): 9 s on 4 vCPUs (Intel Xeon).", "Together these used 40 vCPU-minutes."]}}